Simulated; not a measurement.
{"formula": "BeO", "space_group": "P6_3mc", "property": "the band gap in LAK, TASK, mTASK or HLE17, semilocal stand-ins for a hybrid", "method": {"name": "a meta-GGA made for gaps, starting from the crystal as relaxed in r²SCAN", "program": "VASP 6.6.1", "settings": {"functional": "LAK"}, "run_in": "LAK", "in_general": "Each meta-GGA is self-consistent on the ground state's structure and magnetic order, without spin–orbit coupling. In our tests against measured gaps, mean errors for s–p semiconductors and wide-gap insulators were: TASK +0.1 and −0.5 eV, mTASK +0.4 and +0.5, LAK −0.2 and −2.4, HLE17 −0.3 and −1.7, and r²SCAN −0.6 and −2.5. All were low for oxides with empty d shells, and TASK averaged −0.7 in oxides and fluorides. VASP gives the levels, and our own scripts find the band edges. Any check in GPAW calls Libxc through a wrapper of our own for LAK and HLE17, and makes some of its PAW files afresh."}, "values": {"band_gap_in_LAK_in_eV": 9.03, "excess_of_the_least_direct_gap_over_the_band_gap_in_LAK_in_eV": 0}, "structure": {"cell": {"a": 2.69, "c": 4.37}, "sites": [["Be", "2b", "1/3", "2/3", 0], ["O", "2b", "1/3", "2/3", 0.3777]], "relaxed_in": "r²SCAN", "starting_structure": "a measured one from the Crystallography Open Database"}, "notes_on_the_results": {"notes": ["Band gap in LAK, by VASP, on the structure that r²SCAN gave: 9.03 eV, direct, at Γ.", "Band gap in r²SCAN itself, by our DFT code in the ground state: 8.55 eV, direct, at Γ."]}, "run_times": {"this_calculation": ["VASP, LAK ground state and band-edge search (4 atoms, 486 k-points): 19 s on 16 vCPUs (AMD EPYC)."]}}